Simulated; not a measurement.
{"formula": "Ag5PdSe5", "space_group": "C2/m", "property": "optical response and colour of a metal", "method": {"name": "r²SCAN", "program": "dft", "known_error": "In our tests on 21 metals, its reflectance near 633 nm missed the measured one by 4 percentage points in the median, but by 19 to 28 in copper, TiN and AuAl₂, and in an earlier test by 38 in VN."}, "notes": ["The spectrum is that of independent particles, without local fields or spin–orbit coupling. The free electrons' damping isn't calculated, but taken as 0.1 eV. The transitions between bands are smeared by 0.1 eV, and their lifetimes, which would smooth peaks and dips, are left out.", "A reflectance is a flat surface's at normal incidence, and the colour is that of its mirror reflection in daylight. They and ε are means over polarisations. The film is free-standing and has that mean ε, and the sunlight is AM1.5G. The sphere is far smaller than the wavelength, and a value for a range is a mean over photon energy.", "r²SCAN puts the filled d bands of Ag too high, so any transitions from them begin too low, in a true metal by some tenths of an eV.", "The lowest plasmon is taken as the first energy at which ε₁ rises through zero with an ε₂ under 2, or under 5 if that zero is sharp. The strongest peak of energy loss can lie far higher. Over 8 eV ε₁ often grazes zero, so the plasmon can be many eV wide, and another zero could have counted. Its energy hasn't been tested against measurement."], "structure": {"cell": {"a": 12.256, "b": 5.292, "c": 7.588, "beta": 108.51}, "sites": [["Ag", "2a", 0, 0, 0], ["Ag", "4i", 0.3416, 0, 0.6897], ["Ag", "4i", 0.3539, 0, 0.141], ["Pd", "2c", 0, 0, 0.5], ["Se", "2d", 0, 0.5, 0.5], ["Se", "4i", 0.1429, 0, 0.3291], ["Se", "4i", 0.1602, 0, 0.8204]], "relaxed_in": "r²SCAN", "starting_structure": "a calculated one from the Alexandria database"}, "values": {"unscreened_plasma_energy_of_free_electrons_eV": 4.02, "least_unscreened_plasma_energy_over_polarisations_eV": 2.92, "polarisation_of_plasmon_and_onset": "in the direction in which the crystal conducts best", "lowest_plasmon_eV": 15.54, "interband_onset_eV": null, "reflectance_percent": {"450 nm": 38, "550 nm": 42, "633 nm": 44, "650 nm": 46}, "permittivity_at_633_nm": {"ε1": -0.43, "ε2": 9.5}, "interband_ε2": {"0.5 eV": 40, "0.75 eV": 30, "1 eV": 18, "1.25 eV": 15, "1.5 eV": 12, "2 eV": 9.4, "3 eV": 5.5, "5 eV": 7.5}, "plasmonic_quality_−ε1/ε2_at_633_nm": 0.05, "colour_CIELAB": {"L*": 71, "a*": 0, "b*": 5, "C*": 5}, "sunlight_absorbed_by_an_opaque_piece_percent": 47, "daylight_through_a_10_nm_film_percent": 42, "width_of_hyperbolic_range_eV": 0.0, "absorption_of_a_small_sphere_in_water_um2_per_um3": {"400 to 700 nm": 28, "700 to 1350 nm": 9.3}, "mean_interband_ε2_from_800_to_2500_nm": 21}, "ground_state": {"method": "r²SCAN", "program": "dft", "energy_above_hull_meV_per_atom": 65, "magnetic_order": "none"}, "notes_on_the_results": {"notes": ["The free electrons' plasma energy is 4.02 eV (5.2 along b, 3.6 along c and 2.9 perpendicular to the bc plane). The plasmon is given for light polarised in the direction in which the crystal conducts best. That polarisation's ε₁ first rises through zero at 2.64 eV, but with an ε₂ of 5.4 that is too damped to count as a plasmon. The lowest zero that is sharp, or has little loss, is the plasmon at 15.54 eV.", "Up to 8 eV, the mean ε₂ of the transitions between bands has a local peak of 8.0 at 4.8 eV. For light polarised in the direction in which the crystal conducts best, the ε₂ of the transitions between bands is already over 1 at 0.3 eV, the lowest energy that is looked at, so no onset is given. A clear window, in which it stays under 1 just above the plasmon, is looked for only where the plasmon lies under 5 eV.", "At 633 nm, by axis, ε is −2.3 + 5.8i along b, −2.0 + 11i at 33° from c and 3.0 + 12i at 15° from a. Depending on the polarisation, the reflectance runs from 43 to 45%, a contrast of 2 points.", "Between 0.5 and 5 eV, a small sphere of it in water absorbs with its most prominent peak at 2.99 eV, where its cross-section for each volume is 39 μm² per μm³ and ε is −1.6 + 6.1i for the polarisation that absorbs most. By 5 eV that cross-section has risen further, to 56. The sphere's plasmon needs ε₁ near −3.5 and a small ε₂.", "From 4.95 eV to 7.89 eV, ε₁ is negative for one polarisation and positive for another, and that is the widest of several such stretches. But to count as hyperbolic it has to be larger in size than ε₂ in both, and no such range is 0.05 eV wide. Within that stretch it comes nearest at 6.36 eV, where ε is −0.89 + 3.8i along b and 0.66 + 4.7i at 22° from c."]}, "run_times": {"this_property": ["r²SCAN single point with independent-particle optics (11 atoms, 288 k-points, 144-point k-mesh for the optics, 171 bands, k·p interpolation between the k-points): 1.7 min on 16 vCPUs (Intel Xeon)."]}}